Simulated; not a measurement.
{"formula": "BaSnSiSe4", "space_group": "P2_1/m", "property": "surface energy and band edges", "of": {"face": "(1 0 -1)", "termination": "Sn, with Se at 0.12 Å beneath it as cut"}, "method": {"name": "r²SCAN+rVV10 on a slab, with HSE06 for the band edges that are marked so", "program": "dft", "known_error": "In our tests on ten faces, ionisation energies were on average 0.4 eV off in HSE06 and 0.8 in r²SCAN, and up to 1.1 and 1.7 too low (MgO), and seven faces' affinities 0.3 and 0.4 eV off on average, and up to 0.9 and 1.2; the surface energy is untested."}, "notes": ["The cut breaks 3.1 Ba–Se (3.26 Å) bonds per nm², besides 6.2 Sn–Se (3.47 Å) contacts, for the two new faces together.", "The slab is bare and stoichiometric. A learned potential (PET-OMat) chose its cut and starting positions, from which r²SCAN+rVV10 relaxed it, with its middle held. A reconstruction may have been missed.", "The values leave out spin–orbit coupling.", "The remaining notes are on the crystal's structure and ground state.", "The gap in r²SCAN+rVV10 is typically 20 to 30% too narrow, by our tests."], "caution": "Some of these results are doubtful; see the notes after them.", "values": {"surface_energy_J_per_m2": null, "ionisation_energy_eV": 4.96, "electron_affinity_eV": 2.83, "ionisation_energy_hse06_eV": 5.15, "electron_affinity_hse06_eV": 2.67, "gap_at_face_eV": 2.12, "tensile_surface_stress_averaged_over_directions_N_per_m": 0.1, "outer_atoms_move_out_from_slab_middle_A": {"Sn": -0.09}}, "structure": {"cell": {"a": 6.923, "b": 6.949, "c": 8.796, "beta": 108.84}, "sites": [["Ba", "2e", 0.2273, 0.25, 0.4376], ["Sn", "2e", 0.261, 0.25, 0.9738], ["Si", "2e", 0.7166, 0.25, 0.8062], ["Se", "2e", 0.9061, 0.25, 0.639], ["Se", "2e", 0.9095, 0.25, 0.0704], ["Se", "4f", 0.4918, 0.0087, 0.2456]], "relaxed_in": "r²SCAN+rVV10", "starting_structure": "a calculated one from the Alexandria database", "slab": {"atoms": 42, "thickness_A": 18.6, "surface_cell": {"a": 6.95, "b": 9.27, "gamma": 90.0}}}, "ground_state": {"method": "r²SCAN+rVV10", "program": "dft", "energy_above_hull_meV_per_atom": 28, "magnetic_order": "none"}, "notes_on_the_results": {"notes": ["Relaxed in a learned potential, the crystal would itself distort in this face's cell. That may have lowered the surface energy by up to 0.04 J/m², so it isn't given as a value. The slab's free planes may have distorted too, so its other values are less sure."]}, "run_times": {"this_property": ["The learned potential PET-OMat, first guess at the structure, which DFT may not use (14 atoms): 9 s on 4 vCPUs (Intel Xeon).", "The learned potential PET-OMat, screening and relaxations of candidate slabs, 3 runs (at most 128 atoms): from 68 s (1 face) to 4.2 min (13 faces) on 16 vCPUs, summing to 6.4 min.", "r²SCAN+rVV10 relaxation in a fixed cell, 6 runs (6 k-points, cell with vacuum): from 23 s (28 atoms, 5 steps) to 64 s (42 atoms, 10 steps) on 16 vCPUs (Intel Xeon), summing to 3.5 min.", "r²SCAN+rVV10 single point, 6 runs (9 k-points, cell with vacuum): from 11 s (28 atoms) to 34 s (42 atoms) on 16 vCPUs (Intel Xeon), summing to 2.1 min.", "r²SCAN+rVV10 single point, 5 runs: from 23 s (14 atoms, 36 k-points) to 32 s (28 atoms, 4 k-points, cell with vacuum) on 4 vCPUs (Intel Xeon), summing to 2.2 min.", "r²SCAN+rVV10 single point with band energies, 3 runs (42 atoms, 9 k-points, cell with vacuum): from 61 s (bands at 16 k-points) to 81 s (bands at 14 k-points) on 16 vCPUs (Intel Xeon), summing to 3.5 min.", "r²SCAN+rVV10 single point with band energies, 2 runs (14 atoms, bands at 1 k-point): 17 s (24 k-points) and 17 s (3×3×3 k-mesh) on 4 vCPUs (Intel Xeon).", "HSE06 single point with band energies (14 atoms, 24 k-points, bands at 7 k-points): 39 s on 16 vCPUs (Intel Xeon).", "HSE06 single point, 2 runs (28 atoms, 4 k-points, cell with vacuum): 51 to 53 s each on 16 vCPUs (Intel Xeon).", "Together these used 5.0 vCPU-hours.", "These runs were for 3 cuts of its faces together."]}}